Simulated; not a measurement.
{"formula": "FeP3O9", "space_group": "Cc", "property": "magnetic ordering temperature, exchange couplings and magnons", "method": {"name": "r²SCAN+U (U = 2.5 eV on Fe) fit to collinear orders' energies, with a classical Monte Carlo", "program": "The DFT code and UppASD 6.0.2", "known_error": "On oxides and fluorides with a U it was mostly too low, and came within a quarter of the measured ordering temperature for 7 of 9 in our first test but only 1 of 11 in a second, where it gave 0.1 to 2 times the measured one, and it was far too high for a ferromagnetic iodide."}, "notes": ["The couplings are from the energies of collinear orders, with the relaxed crystal held. 23 runs were made, in cells of up to 156 atoms. The k-meshes have 6 to 12 points.", "The magnons are from linear spin-wave theory without anisotropy.", "The Curie–Weiss temperature is much rougher than an ordering temperature, and can have the wrong sign where couplings compete.", "A coupling's neighbours are the number of such pairs that an atom of its first site has, on average.", "With the same couplings, quantum spins S would have mean-field and Curie–Weiss temperatures (S + 1)/S times as large as these classical ones.", "With a U the couplings and magnons may still be too strong. Classical spins order too low, which can hide that in the temperature.", "An element's sites are numbered as they come in the structure.", "The remaining notes are on the crystal's structure and ground state.", "In our tests on oxides, the gap in r²SCAN with a U missed measured ones by 0.5 eV on average, and was about as often too wide as too narrow.", "r²SCAN+U can choose the wrong magnetic order, or give one to a crystal that really has none."], "caution": "Some of these results are doubtful; see the notes after them.", "values": {"neel_temperature_K": 8.3, "mean_field_temperature_K": 14, "curie_weiss_temperature_K": -16, "model_keeps_the_order": true, "magnon_bandwidth_meV": 1.7, "fastest_magnon_speed_km_per_s": 0.98, "slowest_magnon_speed_km_per_s": 0.33, "mean_spins_with_what_they_induce_μB": {"Fe1": 5.0, "Fe2": 5.0, "Fe3": 5.0}, "chief_couplings": [{"pair": "Fe1–Fe2", "distance_Å": 5.31, "neighbours": 1, "spins": "opposed", "J_meV": -0.3}, {"pair": "Fe1–Fe2", "distance_Å": 5.36, "neighbours": 1, "spins": "opposed", "J_meV": -0.18}, {"pair": "Fe1–Fe2", "distance_Å": 7.36, "neighbours": 1, "spins": "parallel", "J_meV": -0.13}, {"pair": "Fe3–Fe3", "distance_Å": 5.34, "neighbours": 2, "spins": "opposed", "J_meV": -0.17}, {"pair": "Fe1–Fe3", "distance_Å": 5.55, "neighbours": 1, "spins": "opposed", "J_meV": -1.09}, {"pair": "Fe1–Fe3", "distance_Å": 5.83, "neighbours": 1, "spins": "opposed", "J_meV": -0.82}, {"pair": "Fe1–Fe3", "distance_Å": 6.18, "neighbours": 1, "spins": "parallel", "J_meV": -0.07}, {"pair": "Fe2–Fe3", "distance_Å": 5.57, "neighbours": 1, "spins": "opposed", "J_meV": -0.64}, {"pair": "Fe2–Fe3", "distance_Å": 5.86, "neighbours": 1, "spins": "opposed", "J_meV": -0.7}, {"pair": "Fe2–Fe3", "distance_Å": 6.63, "neighbours": 1, "spins": "parallel", "J_meV": -0.19}, {"pair": "Fe1–Fe1", "distance_Å": 5.61, "neighbours": 2, "spins": "opposed", "J_meV": -1.02}, {"pair": "Fe2–Fe2", "distance_Å": 5.84, "neighbours": 2, "spins": "opposed", "J_meV": -0.7}]}, "structure": {"cell": {"a": 13.205, "b": 19.171, "c": 9.456, "beta": 126.96}, "sites": [["Fe", "4a", 0, 0.0786, 0], ["Fe", "4a", 0.0022, 0.4108, 0.0027], ["Fe", "4a", 0.4811, 0.2564, 0.9662], ["P", "4a", 0.1295, 0.1949, 0.3043], ["P", "4a", 0.131, 0.1365, 0.8134], ["P", "4a", 0.1442, 0.4728, 0.8358], ["P", "4a", 0.2245, 0.3552, 0.708], ["P", "4a", 0.2522, 0.3136, 0.256], ["P", "4a", 0.266, 0.0206, 0.7769], ["P", "4a", 0.3479, 0.1379, 0.6556], ["P", "4a", 0.352, 0.1989, 0.1529], ["P", "4a", 0.3627, 0.469, 0.6765], ["O", "4a", 0.0184, 0.2132, 0.3006], ["O", "4a", 0.0314, 0.1084, 0.8261], ["O", "4a", 0.0477, 0.4644, 0.8683], ["O", "4a", 0.0883, 0.1688, 0.6427], ["O", "4a", 0.1004, 0.1622, 0.1405], ["O", "4a", 0.1265, 0.4691, 0.2187], ["O", "4a", 0.1294, 0.3073, 0.565], ["O", "4a", 0.1329, 0.3365, 0.0843], ["O", "4a", 0.1511, 0.0141, 0.1232], ["O", "4a", 0.1523, 0.401, 0.761], ["O", "4a", 0.2168, 0.1435, 0.4647], ["O", "4a", 0.2163, 0.1912, 0.9675], ["O", "4a", 0.2209, 0.26, 0.3548], ["O", "4a", 0.232, 0.0772, 0.8652], ["O", "4a", 0.2622, 0.4079, 0.6158], ["O", "4a", 0.2813, 0.4763, 0.021], ["O", "4a", 0.3329, 0.0625, 0.709], ["O", "4a", 0.3348, 0.2712, 0.2159], ["O", "4a", 0.3383, 0.3672, 0.3875], ["O", "4a", 0.3399, 0.3254, 0.8723], ["O", "4a", 0.3546, 0.1903, 0.7773], ["O", "4a", 0.3654, 0.0225, 0.4297], ["O", "4a", 0.3743, 0.1428, 0.2775], ["O", "4a", 0.3958, 0.5013, 0.3451], ["O", "4a", 0.4514, 0.21, 0.1268], ["O", "4a", 0.4544, 0.1377, 0.6417], ["O", "4a", 0.4718, 0.4462, 0.6792]], "relaxed_in": "r²SCAN+U (U = 2.5 eV on Fe)", "starting_structure": "a measured one from the Crystallography Open Database"}, "ground_state": {"method": "r²SCAN+U", "program": "dft", "energy_above_hull_meV_per_atom": 0, "magnetic_order": "antiferromagnetic"}, "notes_on_the_results": {"notes": ["They are fitted to E = −Σ J e·e over pairs of unit vectors, so a positive J favours parallel spins. There are 16 couplings, out to 7.4 Å, which take in those of longer bonds. Of the couplings, 4 are too small to tell from none, and taken as none. The fit misses the energies by 0.04 meV per spin, where those energies span 3.8 meV per spin. So large a misfit could hide weak couplings that matter, so the results are rough.", "All of one atom's couplings add up to: Fe1 +4.24, Fe2 +2.89, Fe3 +3.34 meV. In such a sum each counts as positive where it favours this order. In the model, parallel spins lie 3.8 meV per spin above this order, with the structure held.", "In the model this order is stable against every small turn, so no spiral, canting or other order lies lower."]}, "run_times": {"this_property": ["r²SCAN+U single point, 23 runs (spin-polarised): from 32 s (78 atoms, 12 k-points) to 2.3 min (156 atoms, 8 k-points) on 16 vCPUs (AMD EPYC), summing to 29 min.", "UppASD, classical Heisenberg Monte Carlo temperature scan with the model's ground state and spin waves (6 spins and 24 couplings per cell, supercells of some thousands of spins): 26 s on 16 vCPUs (AMD EPYC).", "Together these used 7.9 vCPU-hours."]}}